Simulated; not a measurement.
{"formula": "Ba3Ni6V2O8(AsO4)4", "space_group": "P1", "property": "band gap and magnetic moments under pressure", "method": {"name": "r²SCAN+U (U = 2.4 eV on Ni and 1 eV on V), from cells of slightly less and more volume with the shape and atoms relaxed, at 0 K", "program": "dft", "known_error": "In our tests of r²SCAN on nine mostly stiff crystals without moments, the gap's dE/d ln V was on average 1.0 eV from the measured one and its dE/dP 7 meV per GPa, though a soft crystal's error per GPa can be many times that, and those tests say nothing of a magnet's slopes."}, "notes": ["The remaining notes are on the crystal's structure and ground state.", "In our tests on oxides of divalent Mn or Ni, the gap in r²SCAN with a U was mostly too narrow, by up to 1.8 eV.", "r²SCAN+U can choose the wrong magnetic order, or give one to a crystal that really has none."], "caution": "Some of these results are doubtful; see the notes after them.", "structure": {"cell": {"a": 4.981, "b": 8.28, "c": 13.18, "alpha": 76.86, "beta": 79.1, "gamma": 72.5}, "sites": [["Ba", "1a", 0, 0, 0], ["Ba", "1a", 0.335, 0.0028, 0.3338], ["Ba", "1a", 0.6677, 0.0025, 0.6681], ["Ni", "1a", 0.1126, 0.5033, 0.2781], ["Ni", "1a", 0.2296, 0.4915, 0.0569], ["Ni", "1a", 0.4452, 0.5051, 0.6119], ["Ni", "1a", 0.5628, 0.4894, 0.3912], ["Ni", "1a", 0.7736, 0.5074, 0.9441], ["Ni", "1a", 0.8911, 0.4927, 0.724], ["V", "1a", 0.1015, 0.2769, 0.526], ["V", "1a", 0.7688, 0.2771, 0.1917], ["As", "1a", 0.2344, 0.7227, 0.809], ["As", "1a", 0.4316, 0.2784, 0.859], ["As", "1a", 0.5711, 0.7199, 0.1436], ["As", "1a", 0.9051, 0.7201, 0.4762], ["O", "1a", 0.0355, 0.6525, 0.5945], ["O", "1a", 0.0703, 0.3435, 0.1874], ["O", "1a", 0.1398, 0.9367, 0.7846], ["O", "1a", 0.16, 0.6515, 0.3768], ["O", "1a", 0.1763, 0.3463, 0.9585], ["O", "1a", 0.1967, 0.0629, 0.5496], ["O", "1a", 0.2762, 0.6521, 0.1475], ["O", "1a", 0.2995, 0.3454, 0.7411], ["O", "1a", 0.3646, 0.6559, 0.9273], ["O", "1a", 0.4022, 0.3436, 0.5227], ["O", "1a", 0.4755, 0.934, 0.1208], ["O", "1a", 0.4895, 0.6548, 0.7094], ["O", "1a", 0.5115, 0.3432, 0.2938], ["O", "1a", 0.5272, 0.0645, 0.883], ["O", "1a", 0.61, 0.6522, 0.4806], ["O", "1a", 0.6371, 0.3447, 0.0717], ["O", "1a", 0.7032, 0.6508, 0.2615], ["O", "1a", 0.727, 0.3462, 0.8543], ["O", "1a", 0.8102, 0.9344, 0.452], ["O", "1a", 0.8251, 0.653, 0.0433], ["O", "1a", 0.8434, 0.3438, 0.6277], ["O", "1a", 0.8635, 0.0631, 0.2153], ["O", "1a", 0.9388, 0.6552, 0.8135], ["O", "1a", 0.9704, 0.3432, 0.4059]], "relaxed_in": "r²SCAN+U (U = 2.4 eV on Ni and 1 eV on V)", "starting_structure": "a calculated one from the Materials Project"}, "values": {"gap_slope_with_pressure_meV_per_GPa": 1.2, "gap_slope_with_log_volume_eV": -0.07, "least_direct_gap_slope_with_log_volume_eV": null, "log_moment_slope_with_log_volume": 0.02, "hydrostatic_bulk_modulus_GPa": 58.2}, "ground_state": {"method": "r²SCAN+U", "program": "dft", "energy_above_hull_meV_per_atom": 0, "band_gap_eV": 3.45, "magnetic_order": "ferrimagnetic"}, "notes_on_the_results": {"notes": ["With 2% less and more volume (steps of 0.02 in ln V), and the shape and atoms relaxed, in the same magnetic order, the pressure changes by +1.24 and −1.09 GPa, which is a bulk modulus of 58.2 GPa. Each 1% of volume changes a by 0.08%, b by 0.75% and c by 0.08%, and the angles too.", "The r²SCAN+U gap changes by +1 meV when squeezed and by −2 meV when stretched, so dE/d ln V is −0.07 eV and dE/dP is 1.2 meV per GPa.", "The least direct gap is given no slope, since the cell folds the bands of a smaller one.", "The integral of the spin density's size, which is 0.30 μB per atom, changes by −0.04% when squeezed and by +0.03% when stretched, so d ln m/d ln V is 0.02.", "A slope of under 1 eV in the volume is within the method's error, so even its sign is unsure.", "The remaining notes are on the crystal's structure and ground state.", "Its opposed Ni moments are equal, as in an antiferromagnet, and it counts as ferrimagnetic only because no symmetry relates their sites."]}, "run_times": {"this_property": ["r²SCAN+U relaxation in a fixed cell, 9 runs (39 atoms, 96 k-points, spin-polarised): from 6.9 min (3 steps) to 23 min (6 steps) on 16 vCPUs (Intel Xeon), summing to 1.9 h.", "r²SCAN+U single point with band energies, 3 runs (39 atoms, 96 k-points, spin-polarised): from 3.7 min to 5.6 min (both of those: bands at 49 k-points) on 16 vCPUs (Intel Xeon), summing to 14 min.", "Together these used 34 vCPU-hours."]}}